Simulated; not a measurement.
{"formula": "CuV2Te2O10", "space_group": "P-1", "property": "relaxed structure and formation energy", "method": {"name": "r²SCAN", "program": "dft", "known_error": "On oxides and halides in our tests, it missed measured formation enthalpies by 0.07 eV per atom and volumes by 1% on average. Its competing phases and elements may have used any of our builds. Put on one zero, their energies agreed within 0.13 meV per atom in nine of ten, but about one magnetic run in fifty ended in another state."}, "notes": ["The values with spin–orbit coupling rest on a further run, with no atom moved and the spins started along c. All the others leave it out.", "The hull is built from a list of measured and predicted phases of these elements, in the same method. Most of those were relaxed by a learned potential and then loosely by DFT, which in a few left the potential's cell as it was.", "In our tests the cohesive energies of 22 transition metals missed by 0.4 eV per atom on average, and a compound carries its elements' errors in proportion.", "A label such as O1 counts that element's sites, in the structure's order.", "The formation energy is relative to fcc Cu, bcc V, trigonal Te and O₂ molecules.", "Our list of phases has no other structure of this formula, so none was compared.", "r²SCAN binds monovalent Cu in oxides too weakly against divalent Cu and the metal, by about 0.1 eV for each Cu atom in our test against measurement. So it makes Cu₂O unstable against CuO and Cu, though the real one is stable.", "Its gap is called direct or indirect in the zone of the magnetic cell, which is twice as large as the crystal's primitive cell and folds its bands.", "r²SCAN can choose the wrong magnetic order, or give one to a crystal that really has none."], "caution": "Some of these results are doubtful; see the notes after them.", "values": {"formation_energy_eV_per_atom": -1.695, "energy_above_hull_meV_per_atom": 1, "cohesive_energy_eV_per_atom": 4.77, "band_gap_eV": 1.17, "gap_is_direct": false, "least_direct_gap_eV": 1.19, "density_g_per_cm3": 5.4, "volume_Å3_per_atom": 11.91, "magnetic_order": "antiferromagnetic", "kind_of_order_is_decided_in_this_method": true, "net_moment_μB_per_formula_unit": 0.0, "formation_energy_with_spin_orbit_eV_per_atom": -1.687, "band_gap_with_spin_orbit_eV": 1.17, "dimensions_of_bonding": 3, "is_polar": false, "nearest_neighbours_Å": {"V–O": 1.63, "Te–O": 1.9, "Cu–O": 1.92}, "neighbours": {"Cu": "6 O (2 at 1.92, 2 at 2.11 and 2 at 2.26 Å) [CuO₆ octahedron, uneven bonds, angles 81 to 99°]", "V": "6 O (5 at 1.63 to 2.01 and 1 at 2.43 Å) [VO₆ octahedron, uneven bonds, angles 74 to 105°]", "Te": "4 O (3 at 1.90 to 1.99 and 1 at 2.28 Å)", "O1": "2 V at 1.73 and 2.43 Å and 1 Cu at 1.92 Å", "O2": "1 V at 1.84 Å and 1 Te at 1.90 Å (V–O–Te 132°)", "O3": "2 Te at 1.91 and 2.28 Å and 1 Cu at 2.11 Å", "O4": "1 V at 1.63 Å and 1 Cu at 2.26 Å (V–O–Cu 128°)", "O5": "2 V at 1.98 and 2.01 Å and 1 Te at 1.99 Å"}, "shortest_distances_of_other_pairs_Å": {"V–V": 3.2, "Cu–V": 3.26}, "lowest_mixture_of_other_formulas": [{"formula": "CuV2O6", "space_group": "P-1", "share_of_atoms": 0.6, "formation_energy_eV_per_atom": -2.122, "structure_is_from": "the Materials Project"}, {"formula": "TeO2", "space_group": "P4_32_12", "share_of_atoms": 0.4, "formation_energy_eV_per_atom": -1.056, "structure_is_from": "the Materials Project"}], "energy_above_that_mixture_meV_per_atom": 1}, "structure": {"cell": {"a": 4.848, "b": 6.42, "c": 6.401, "alpha": 85.59, "beta": 71.01, "gamma": 71.55}, "sites": [["Cu", "1a", 0, 0, 0], ["V", "2i", 0.3607, 0.3668, 0.8818], ["Te", "2i", 0.282, 0.2167, 0.4086], ["O", "2i", 0.0456, 0.2833, 0.0251], ["O", "2i", 0.2799, 0.4137, 0.617], ["O", "2i", 0.296, 0.9563, 0.6708], ["O", "2i", 0.3522, 0.8596, 0.176], ["O", "2i", 0.4042, 0.4205, 0.173]], "relaxed_in": "r²SCAN", "before_relaxation": {"source": "a calculated one from the Open Quantum Materials Database", "space_group": "P-1", "cell": {"a": 4.756, "b": 6.318, "c": 6.34, "alpha": 85.48, "beta": 73, "gamma": 69.68}, "sites": [["Cu", "1a", 0, 0, 0], ["V", "2i", 0.3499, 0.3808, 0.8785], ["Te", "2i", 0.262, 0.209, 0.4044], ["O", "2i", 0.0308, 0.2906, 0.0293], ["O", "2i", 0.2574, 0.4224, 0.6133], ["O", "2i", 0.2916, 0.955, 0.6586], ["O", "2i", 0.3509, 0.8683, 0.1774], ["O", "2i", 0.4024, 0.421, 0.1729]]}}, "notes_on_the_results": {"notes": ["DFT reaches this structure both by itself and after a learned potential has taken the relaxation's first steps. No distortion of lower symmetry was looked for, except any that an order of spins or orbitals brings, so the crystal may be unstable against one.", "Through its 6 O, Cu shares corners with 6 V and 4 Te. Through its 6 O, V shares edges with 2 V, and corners with 3 Cu and 3 Te. Through its 4 O, Te shares an edge with 1 Te, and corners with 2 Cu and 3 V.", "Without a U, the gap in r²SCAN of a compound with moments on an open d shell can be several times too narrow."]}, "run_times": {"relaxation_and_ground_state": ["The learned potential PET-OMat, first guess at the structure, which DFT may not use (15 atoms): 9 s on 4 vCPUs (AMD EPYC).", "r²SCAN single point, 19 runs (spin-polarised): from 5 s (15 atoms, 60 k-points, light settings) to 38 s (15 atoms, 256 k-points) on 16 vCPUs, summing to 4.3 min.", "r²SCAN single point (15 atoms, 60 k-points, light settings): 8 s on 4 vCPUs (AMD EPYC).", "r²SCAN relaxation, 3 runs (15 atoms, spin-polarised): from 14 s (60 k-points, 9 steps) to 45 s (120 k-points, 14 steps) on 16 vCPUs (AMD EPYC), summing to 76 s.", "r²SCAN single point with band energies, 3 runs (30 atoms, spin-polarised): from 11 s (16 k-points, bands at 13 k-points) to 54 s (120 k-points, bands at 109 k-points) on 16 vCPUs (AMD EPYC), summing to 1.7 min.", "r²SCAN+SOC single point with band energies (30 atoms, 16 k-points, bands at 13 k-points): 39 s on 16 vCPUs (AMD EPYC).", "Together these used 2.1 vCPU-hours."]}}